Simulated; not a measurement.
{"formula": "MgPtAu2O4", "space_group": "P2/m", "property": "relaxed structure and formation energy", "method": {"name": "r²SCAN", "program": "dft", "known_error": "On oxides and halides in our tests, it missed measured formation enthalpies by 0.07 eV per atom and volumes by 1% on average. Its competing phases and elements may have used any of our builds. Put on one zero, their energies agreed within 0.13 meV per atom in nine of ten, but about one magnetic run in fifty ended in another state."}, "notes": ["A learned potential took the relaxation's first steps, and DFT finished it. No distortion of lower symmetry was looked for, except any that an order of spins or orbitals brings, so the crystal may be unstable against one.", "The values with spin–orbit coupling rest on a further run, with no atom moved. All the others leave it out.", "The hull is built from a list of measured and predicted phases of these elements, in the same method. Most of those were relaxed by a learned potential and then loosely by DFT, which in a few left the potential's cell as it was.", "In our tests the cohesive energies of 22 transition metals missed by 0.4 eV per atom on average, and a compound carries its elements' errors in proportion.", "A label such as Au1 counts that element's sites, in the structure's order.", "The formation energy is relative to hcp Mg, fcc Pt, fcc Au and O₂ molecules.", "Our list of phases has no other structure of this formula, so none was compared."], "caution": "Some of these results are doubtful; see the notes after them.", "structure": {"cell": {"a": 5.358, "b": 3.121, "c": 6.373, "beta": 106.46}, "sites": [["Mg", "1a", 0, 0, 0], ["Pt", "1e", 0.5, 0.5, 0], ["Au", "1f", 0, 0.5, 0.5], ["Au", "1g", 0.5, 0, 0.5], ["O", "2m", 0.3981, 0, 0.1625], ["O", "2n", 0.115, 0.5, 0.8354]], "relaxed_in": "r²SCAN", "before_relaxation": {"source": "a calculated one, made by putting other elements into a structure from the Materials Project or the Crystallography Open Database and relaxing it with the learned potential PET-OMat", "space_group": "P2/m", "cell": {"a": 5.418, "b": 3.156, "c": 6.429, "beta": 106.5}, "sites": [["Mg", "1a", 0, 0, 0], ["Pt", "1e", 0.5, 0.5, 0], ["Au", "1f", 0, 0.5, 0.5], ["Au", "1g", 0.5, 0, 0.5], ["O", "2m", 0.3979, 0, 0.163], ["O", "2n", 0.1143, 0.5, 0.8347]]}}, "values": {"formation_energy_eV_per_atom": -1.066, "energy_above_hull_meV_per_atom": 0, "cohesive_energy_eV_per_atom": 4.27, "band_gap_eV": 0.1, "gap_is_direct": false, "least_direct_gap_eV": 0.77, "density_g_per_cm3": 11.01, "volume_Å3_per_atom": 12.77, "magnetic_order": "none", "formation_energy_with_spin_orbit_eV_per_atom": -1.072, "band_gap_with_spin_orbit_eV": 0.1, "least_direct_gap_with_spin_orbit_eV": 0.76, "dimensions_of_bonding": 3, "is_polar": false, "nearest_neighbours_Å": {"Pt–O": 2.03, "Au–O": 2.05, "Mg–O": 2.07}, "neighbours": {"Mg": "6 O (4 at 2.07 and 2 at 2.09 Å) [MgO₆ octahedron, angles 81 to 99°]", "Pt": "6 O at 2.03 Å [PtO₆ octahedron, angles 80 to 100°]", "Au1": "2 O at 2.05 Å (180° apart)", "Au2": "2 O at 2.06 Å (180° apart)", "O1": "2 Pt at 2.03 Å, 1 Au at 2.06 Å and 1 Mg at 2.09 Å", "O2": "1 Pt at 2.03 Å, 1 Au at 2.05 Å and 2 Mg at 2.07 Å"}, "shortest_distances_of_other_pairs_Å": {"Mg–Pt": 3.1, "Au–Au": 3.1, "Mg–Mg": 3.12, "Pt–Pt": 3.12, "Mg–Au": 3.53, "Pt–Au": 3.53}, "lowest_mixture_of_other_formulas": [{"formula": "MgAu2O3", "space_group": "P6_322", "share_of_atoms": 0.375, "formation_energy_eV_per_atom": -1.098, "structure_is_from": "our own calculations"}, {"formula": "PtO2", "space_group": "Pnnm", "share_of_atoms": 0.281, "formation_energy_eV_per_atom": -0.625, "structure_is_from": "the Materials Project"}, {"formula": "Mg2PtO4", "space_group": "C2", "share_of_atoms": 0.219, "formation_energy_eV_per_atom": -2.009, "structure_is_by_analogy": true}, {"formula": "Au", "share_of_atoms": 0.125}], "energy_above_that_mixture_meV_per_atom": -39}, "notes_on_the_results": {"notes": ["With a gap as narrow as this crystal's, r²SCAN can put the wrong valley lowest, as it does in Ge.", "Through its 6 O, Mg shares edges with 2 Mg and 4 Pt. Through its 6 O, Pt shares edges with 4 Mg and 2 Pt. That count leaves out Au.", "The relaxed crystal is itself among the listed phases, one from our own calculations.", "No moments survive from a start with parallel spins.", "The band gap is indirect, from the zone-boundary point k = (0.5, 0.5, −0.5) to a point near k = (0.49, 0.33, −0.51). The least direct gap lies at a point near k = (0.5, 0.44, −0.49). Here k is in the reciprocal axes of the conventional cell.", "In r²SCAN, a gap as narrow as this crystal's is often half the real one, or less."]}, "run_times": {"relaxation_and_ground_state": ["r²SCAN single point, 6 runs (8 atoms): from 5 s (120 k-points, light settings) to 16 s (384 k-points) on 4 vCPUs (AMD EPYC), summing to 60 s.", "r²SCAN relaxation (8 atoms, 168 k-points, 6 steps): 13 s on 4 vCPUs (AMD EPYC).", "r²SCAN single point with band energies (8 atoms, 210 k-points, bands at 329 k-points): 14 s on 16 vCPUs (Intel Xeon).", "r²SCAN single point with band energies, 2 runs (8 atoms, 210 k-points): 10 s (bands at 45 k-points) and 11 s (bands at 30 k-points) on 4 vCPUs (AMD EPYC).", "r²SCAN+SOC single point with band energies (8 atoms, 120 k-points, bands at 14 k-points): 7 s on 16 vCPUs (AMD EPYC).", "Together these used 12 vCPU-minutes."]}}